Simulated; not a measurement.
{"formula": "Y4NiAl3", "space_group": "P4/mmm", "property": "Bader charges", "method": {"name": "r²SCAN, with Bader's analysis of the density", "program": "our DFT code", "known_error": "In our tests on over 100 crystals, our DFT code's and VASP's mean charges of an element differed by 0.01 e in the median, and by about 0.3 e at most, in perchlorates, where our DFT code's match a calculation with all the electrons."}, "notes": ["Sites are numbered by element in the order of the structure's list, and are given only where an element's atoms differ by 0.05 e or more.", "A Bader charge is not an oxidation state: in a salt it's usually smaller, and in an alloy it also counts how the atoms share the space.", "Our own script averages the atoms' charges, and gives any maximum of the density on a bond between two like atoms of a non-metal or metalloid to those atoms.", "Electrons between the atoms, as in an electride, count as an atom's unless the density has a maximum there."], "caution": "The crystal's structure or ground state is in some doubt; see the notes after the results.", "values": {"mean_charges_e": {"Y": 1.39, "Ni": -1.62, "Al": -1.32}, "charges_of_unlike_sites_e": {"Y1": 1.45, "Y2": 1.34}, "mean_basin_volumes_Å3": {"Y": 17.1, "Ni": 24.4, "Al": 28.6}}, "structure": {"cell": {"a": 3.508, "c": 14.537}, "sites": [["Y", "2g", 0, 0, 0.1109], ["Y", "2g", 0, 0, 0.3697], ["Ni", "1c", 0.5, 0.5, 0], ["Al", "1d", 0.5, 0.5, 0.5], ["Al", "2h", 0.5, 0.5, 0.241]], "relaxed_in": "r²SCAN", "starting_structure": "a calculated one from the Alexandria database"}, "ground_state": {"method": "r²SCAN", "program": "our DFT code", "energy_above_hull_meV_per_atom": 71, "magnetic_order": "antiferromagnetic", "kind_of_order_is_decided_in_this_method": false}, "notes_on_the_results": {"notes": ["The remaining notes are on the crystal's structure and ground state.", "The magnetic order is undecided, since the lowest states are too close to rank with confidence. Only some starts reach its moments, and DFT often gives such a metal moments that the real one lacks, so this one's may not be real."]}, "run_times": {"this_property": ["Our DFT code, r²SCAN single point with Bader charges (16 atoms, 256 k-points, spin-polarised): 43 s on 16 vCPUs (Intel Xeon)."]}}